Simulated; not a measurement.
{"formula": "C6H12CuN4OS2", "space_group": "Cc", "property": "effective masses", "method": {"name": "r²SCAN+rVV10 without spin–orbit coupling or phonons, as the bare bands' conductivity masses, averaged over each edge's carriers at 300 K", "program": "The DFT code and BoltzTraP2 26.3.1"}, "notes": ["A carrier's mass is the harmonic mean over directions.", "The distance to the next band is the least at one k-point, among the states within 0.1 eV of the edge.", "A density-of-states mass is that of one band with both spins which would hold as many carriers.", "The moments are held in their order, which a real crystal may have lost at 300 K. Another order, even of nearly the same energy, can halve or double a heavy mass.", "Values are capped at 50 mₑ. A heavier mass is only rough, and the interpolation's noise can make it far too light.", "Coordinates of k are in the reciprocal axes of the conventional cell.", "The remaining notes are on the crystal's structure and ground state.", "r²SCAN binds monovalent Cu in oxides too weakly against divalent Cu and the metal, by about 0.1 eV for each Cu atom in our test against measurement. So it makes Cu₂O unstable against CuO and Cu, though the real one is stable.", "Without a U, the gap in r²SCAN+rVV10 of a compound with moments on an open d shell can be several times too narrow.", "r²SCAN+rVV10 can choose the wrong magnetic order, or give one to a crystal that really has none."], "caution": "Some of these results are doubtful; see the notes after them.", "values": {"electron_mass_mₑ": "over 50", "electron_masses_by_direction_mₑ": {"at 7° from c": "over 50", "at 7° from the normal to the bc plane": "over 50", "along b": "over 50"}, "electron_density_of_states_mass_mₑ": 16, "effective_density_of_conduction_states_at_300_K_per_cm3": 1.7e+21, "conduction_bottom_at": "zone-boundary point k = (0.5, 0.5, −0.5)", "distance_to_the_next_conduction_band_of_its_spin_eV": 0.0, "distance_to_the_conduction_bottom_of_the_other_spin_eV": 2.71, "hole_mass_mₑ": 26, "hole_masses_by_direction_mₑ": {"at 4° from c": 18, "at 4° from the normal to the bc plane": 28, "along b": 36}, "hole_density_of_states_mass_mₑ": 9.6, "effective_density_of_valence_states_at_300_K_per_cm3": 7.5e+20, "valence_top_at": "near k = (0.22, 0, −0.17)", "distance_to_the_next_valence_band_of_its_spin_eV": 0.0, "distance_to_the_valence_top_of_the_other_spin_eV": 0.11}, "structure": {"cell": {"a": 7.201, "b": 14.312, "c": 10.845, "beta": 95.77}, "sites": [["Cu", "4a", -0.0054, 0.1564, -0.0015], ["C", "4a", 0.0531, 0.2199, 0.2728], ["C", "4a", 0.0697, 0.0162, 0.8168], ["C", "4a", 0.0658, 0.2771, 0.799], ["C", "4a", 0.093, 0.1801, 0.7479], ["C", "4a", 0.2168, 0.4871, 0.5853], ["C", "4a", 0.2532, 0.0072, 0.8968], ["O", "4a", 0.2256, 0.041, 0.0172], ["N", "4a", 0.03, 0.199, 0.1677], ["N", "4a", 0.1144, 0.2713, 0.9345], ["N", "4a", 0.3133, 0.4387, 0.5326], ["N", "4a", 0.4952, 0.3877, 0.3211], ["H", "4a", 0.0434, 0.175, 0.6494], ["H", "4a", 0.0869, -0.0038, 0.7212], ["H", "4a", 0.0749, 0.3291, 0.9806], ["H", "4a", 0.152, 0.3282, 0.7558], ["H", "4a", 0.2415, 0.1629, 0.758], ["H", "4a", 0.2563, 0.2657, 0.9528], ["H", "4a", 0.2925, 0.0668, 0.4007], ["H", "4a", 0.3356, 0.0247, 0.073], ["H", "4a", 0.3653, 0.0465, 0.8593], ["H", "4a", 0.3569, 0.3898, 0.2881], ["H", "4a", 0.4199, 0.2015, 0.282], ["H", "4a", 0.4668, 0.4698, 0.8518], ["S", "4a", 0.0839, 0.4445, 0.1585], ["S", "4a", 0.0893, 0.2507, 0.4172]], "relaxed_in": "r²SCAN+rVV10", "starting_structure": "a measured one from the Crystallography Open Database"}, "ground_state": {"method": "r²SCAN+rVV10", "program": "dft", "energy_above_hull_meV_per_atom": 201, "magnetic_order": "ferromagnetic", "kind_of_order_is_decided_in_this_method": false}, "notes_on_the_results": {"notes": ["Electrons, whose edge lies at the zone-boundary point k = (0.5, 0.5, −0.5): 62 mₑ at 7° from c, 140 at 7° from the normal to the bc plane and 530 along b, with a harmonic mean of 120. Their density-of-states mass, that of one band with both spins which would hold as many carriers as all their valleys do, is 16.5 mₑ. At the edge's own wavevector, the next band of its spin lies 0.02 eV higher. Among the states within 0.1 eV of the edge, that vertical distance falls to zero. The other spin's edge lies about 2.71 eV higher.", "HSE06 puts the valence top at zone-boundary point k = (0, 1, 0), so the holes' masses may differ from these.", "The gap of these bands, 1.79 eV, is well under HSE06's, 3.63, but HSE06 can overstate the gaps of such compounds, so either may be the nearer.", "The remaining notes are on the crystal's structure and ground state.", "Its volume ends 5% smaller than in the measured structure from which it began. The calculation leaves out thermal and zero-point expansion.", "The magnetic order is undecided, since the lowest states are too close to rank with confidence."], "on_the_method": {"known_error": "We have no test on magnets or on crystals of molecules or on bands as narrow as its electrons' and holes', whose masses depend strongly on the functional, and whose real carriers often hop as small polarons."}}, "run_times": {"this_property": ["r²SCAN+rVV10 single point with band energies, 5 runs (52 atoms, 75 k-points, spin-polarised): from 29 s (bands at 1 k-point) to 3.6 min (bands at 320 k-points) on 16 vCPUs, summing to 9.7 min.", "BoltzTraP2, band interpolation and Boltzmann transport (52 atoms, 13 bands, 153 irreducible k-points): 3 s on 4 vCPUs (AMD EPYC).", "Together these used 2.6 vCPU-hours."]}}